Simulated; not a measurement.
{"conductor": "RhSi (B20)", "space_group": "P2_13 (198)", "shape": "a free-standing wire along [110]", "atoms_in_the_bare_cut's_repeat": "Rh27Si27", "nominal_diameter_nm_at_r²SCAN's_lattice": 1.16, "series": ["The wires of RhSi (B20) along [110]", "Conductors' bare wires of about 1.25 nm in diameter"], "about": "The ballistic conductance counts the channels that are open along the current, with the atoms at rest. It's the most that this perfect periodic structure could pass, with ideal contacts, and isn't a resistivity: a real line conducts far less once it's longer than a mean free path, and roughness can scatter its surface's states most.", "method": "Plane-wave PAW DFT in VASP, in r²SCAN, PBEsol and RPBE, at 450 eV, with the datasets Si and Rh_pv, about 11 Å of vacuum and no dipole correction. The structure is r²SCAN's, and in PBEsol and RPBE it's scaled evenly to that method's own bulk volume, without being relaxed again. The self-consistent run, which gives the work function, has a Gaussian smearing of 0.06 eV, and k-points that span 60 Å or more. In its fixed potential we took the bands and their slopes at 36 k-points in r²SCAN, on a mesh that is 3 times as fine near the Fermi level. Our own script then continued each level linearly across its cell of that mesh, found the chemical potential at 300 K, and averaged the number of open channels over the electrons' energies. The bulk's values are calculated likewise, along the same direction. The nominal diameter and cross-section are those of a cylinder that holds the conductor's atoms at the bulk's mean volume for an atom. The excess energy is at 0 K, over as much of the bulk crystal as its atoms make. 1 fΩ m² is 10⁻¹⁵ Ω m², and one quantum is 77.5 µS.", "structure_found_by": "Of the round cuts of about this diameter through the crystal, we took the one that breaks the fewest bonds for its girth and keeps near the formula, by a count of bonds and not by DFT. It keeps r²SCAN's bulk lattice along its axis, in the shortest repeat. PBEsol relaxed all its atoms, both as cut and from a shaken start with no symmetry. The shaken one ended no lower, to within 14 meV, so r²SCAN then relaxed the other. Longer repeats and other packings weren't searched, so it needn't be the lowest form, and a real wire might reconstruct or break up. r²SCAN's relaxation has 0.1 eV of smearing, and k-points that span 40 Å or more. With those it also tried a start with parallel moments and one with mixed signs. No moment of 0.1 μB stayed that lowers the cell by 3 meV, so the final runs start with no spin.", "tests": "Our sums gave free electrons' exact conductance within 1% in one, two and three dimensions, but they can miscount at a node or a small gap, usually upwards, unless the mesh there is very fine. Several metals' bulk conductances are within about 1% of those that a second code, our DFT code, gave by another method, and CoSi's and CuAl2's within 3%. A finer mesh moved most tested bulks' by at most about 1%. In six wires, of Cu, Ru, Mo, NiAl, CoSi and NbAs, a cutoff of 600 eV, 5 Å more vacuum or denser k-points in the self-consistent run moved r²SCAN's conductance by at most 1.3%, its excess energy by 0.2% and its work function by 0.09 eV (2%). Two other settings matter more. ", "lab_check": "The conductance hasn't been checked against measurements. The work functions missed our check, on 24 clean faces of ten elements, in films of 1.5 nm or more, against Derry, Kern and Worth's recommended values (as arXiv:1902.07811 quotes them). On average r²SCAN's were 0.28 eV (5.9%) off, PBEsol's 0.20 eV (4.2%) and RPBE's 0.41 eV (8.7%), mostly too low, where our mark was 5%. Their changes between faces were 38 to 43% off, against a mark of 35%, though about 89% had the right sign.", "results": {"r²SCAN": {"ballistic_conductance_along": {"[110]": {"in_quanta_of_2e2_over_h": 2.4, "per_area_of_the_cross_section_per_fOhm_m2": 0.177, "the_bulk's_per_fOhm_m2": 0.0981, "over_the_bulk's": 1.81, "quanta_with_the_chemical_potential_shifted_by_eV": {"-0.2": 1.81, "-0.1": 2.57, "+0.1": 2.5, "+0.2": 2.51}, "conductivity_over_the_bulk's_if_all_states_had_one_lifetime": 0.873}}, "density_of_states_at_the_chemical_potential_per_eV_and_atom_of_the_conductor": 0.477, "the_bulk's_density_of_states": 0.126, "work_function_eV": 4.76, "excess_energy_eV_per_atom": 0.559, "excess_energy_per_nominal_surface_J_m2": 2.01}, "PBEsol": {"lengths_scaled_by": 0.9973, "ballistic_conductance_along": {"[110]": {"in_quanta_of_2e2_over_h": 2.43, "per_area_of_the_cross_section_per_fOhm_m2": 0.18, "the_bulk's_per_fOhm_m2": 0.101, "over_the_bulk's": 1.79, "quanta_with_the_chemical_potential_shifted_by_eV": {"-0.2": 1.88, "-0.1": 2.47, "+0.1": 2.56, "+0.2": 2.27}, "conductivity_over_the_bulk's_if_all_states_had_one_lifetime": 0.817}}, "density_of_states_at_the_chemical_potential_per_eV_and_atom_of_the_conductor": 0.523, "the_bulk's_density_of_states": 0.132, "work_function_eV": 4.78, "excess_energy_eV_per_atom": 0.613, "excess_energy_per_nominal_surface_J_m2": 2.22}, "RPBE": {"lengths_scaled_by": 1.0112, "ballistic_conductance_along": {"[110]": {"in_quanta_of_2e2_over_h": 2.47, "per_area_of_the_cross_section_per_fOhm_m2": 0.179, "the_bulk's_per_fOhm_m2": 0.104, "over_the_bulk's": 1.72, "quanta_with_the_chemical_potential_shifted_by_eV": {"-0.2": 1.96, "-0.1": 2.34, "+0.1": 2.73, "+0.2": 2.14}, "conductivity_over_the_bulk's_if_all_states_had_one_lifetime": 0.762}}, "density_of_states_at_the_chemical_potential_per_eV_and_atom_of_the_conductor": 0.545, "the_bulk's_density_of_states": 0.147, "work_function_eV": 4.6, "excess_energy_eV_per_atom": 0.465, "excess_energy_per_nominal_surface_J_m2": 1.64}}, "agreement_on_the_conductance_per_area": {"[110]": {"range_across_methods_as_percent_of_their_mean": 2, "it_is": "above the bulk's in every method"}}, "inside_the_wire": {"about": "In r²SCAN. The shares of the conductance along [110] weigh each state by its projections on the atoms' spheres, which favour d orbitals.", "a_bond_joins_atoms_of_the_ideal_cut_within_A": 2.98, "percent_of_the_bulk's_bonds_lost": 22, "mean_change_in_a_bond's_length_percent": -1.4, "widest_distance_across_between_nuclei_A": 10.7, "percent_of_atoms_that_lost_a_bond": 67, "percent_of_the_conductance_on_those": 74}, "structure_in_r²SCAN": {"repeat_A": [[6.6266, 0.0, 0.0]], "currents'_directions": {"[110]": [1.0, 0.0, 0.0]}, "atoms_A": [["Si", 5.587, 5.425, 8.923], ["Si", 1.692, 4.866, 9.695], ["Rh", 3.301, 6.442, 8.852], ["Rh", 0.615, 7.041, 9.71], ["Rh", 4.969, 6.032, 11.222], ["Rh", 4.015, 3.78, 9.791], ["Si", 2.679, 7.059, 11.196], ["Rh", 1.069, 5.409, 7.423], ["Rh", 1.036, 5.429, 12.037], ["Si", 4.932, 8.093, 9.726], ["Si", 6.004, 3.727, 11.265], ["Si", 3.329, 4.327, 7.462], ["Rh", -0.01, 3.2, 8.874], ["Si", 3.309, 4.337, 12.078], ["Si", 0.096, 7.663, 7.37], ["Si", 0.009, 7.603, 12.019], ["Si", 2.24, 8.964, 8.807], ["Rh", 5.041, 6.08, 6.695], ["Rh", 1.674, 2.894, 11.043], ["Si", 2.724, 7.116, 6.465], ["Si", 2.216, 1.975, 8.802], ["Si", 6.039, 3.591, 6.516], ["Rh", 4.298, 8.707, 7.458], ["Si", 5.508, 5.351, 13.663], ["Rh", 4.179, 8.694, 12.118], ["Rh", 3.323, 6.458, 13.508], ["Rh", 1.651, 9.292, 11.128], ["Rh", -0.07, 9.626, 8.856], ["Si", 5.097, 1.509, 9.785], ["Rh", 4.297, 2.066, 7.634], ["Rh", 4.348, 1.899, 11.988], ["Rh", 1.64, 2.794, 6.54], ["Rh", 0.052, 3.177, 13.457], ["Rh", 4.023, 10.207, 9.898], ["Si", 1.82, 4.802, 5.07], ["Si", 1.72, 4.726, 14.272], ["Rh", 0.565, 6.875, 5.101], ["Rh", 1.605, 9.212, 6.533], ["Si", 2.133, 8.628, 13.479], ["Si", 6.032, 10.219, 11.197], ["Rh", 0.605, 6.859, 14.362], ["Rh", 4.031, 3.778, 5.323], ["Rh", 3.816, 3.725, 14.231], ["Si", -0.017, 1.169, 7.491], ["Si", 0.06, 1.171, 12.127], ["Si", 5.028, 8.06, 5.148], ["Rh", 0.641, 0.54, 9.804], ["Si", 2.237, 2.094, 13.372], ["Si", 5.08, 7.888, 14.262], ["Si", 2.492, 0.516, 11.356], ["Si", 5.537, 5.346, 4.4], ["Rh", -0.039, 9.439, 13.373], ["Rh", 3.429, 6.46, 4.346], ["Si", 6.017, 10.056, 6.525]]}, "run_times": ["r²SCAN relaxation of a bulk crystal, in VASP, 2 runs (8 atoms): 53 to 181 s each on 16 vCPUs (AMD EPYC).", "r²SCAN bands of a bulk crystal, in VASP (8 atoms): 1,156 s on 32 vCPUs (Intel Xeon).", "PBEsol relaxation of a bulk crystal, in VASP, 2 runs (8 atoms): 17 to 56 s each on 16 vCPUs (AMD EPYC, Intel Xeon).", "PBEsol bands of a bulk crystal, in VASP (8 atoms): 539 s on 32 vCPUs (AMD EPYC).", "RPBE relaxation of a bulk crystal, in VASP, 2 runs (8 atoms): 51 to 68 s each on 16 vCPUs (AMD EPYC, Intel Xeon).", "RPBE bands of a bulk crystal, in VASP (8 atoms): 1,160 s on 32 vCPUs (Intel Xeon).", "PBEsol relaxation of a wire, in VASP, 2 runs (54 atoms): 3,344 to 3,741 s each on 32 vCPUs (AMD EPYC).", "r²SCAN relaxation of a wire, in VASP (54 atoms): 7,261 s on 32 vCPUs (AMD EPYC).", "r²SCAN single point of a wire, in VASP, 2 runs (54 atoms): 1,893 to 2,967 s each on 32 vCPUs (AMD EPYC).", "r²SCAN bands of a wire, in VASP (54 atoms): 6,072 s on 32 vCPUs (AMD EPYC).", "r²SCAN single point of a bulk crystal, in VASP (8 atoms): 615 s on 16 vCPUs (AMD EPYC).", "PBEsol bands of a wire, in VASP (54 atoms): 5,862 s on 32 vCPUs (AMD EPYC).", "PBEsol single point of a bulk crystal, in VASP (8 atoms): 255 s on 16 vCPUs (AMD EPYC).", "RPBE bands of a wire, in VASP (54 atoms): 4,714 s on 32 vCPUs (AMD EPYC).", "RPBE single point of a bulk crystal, in VASP (8 atoms): 436 s on 16 vCPUs (AMD EPYC)."]}